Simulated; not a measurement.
{"formula": "Sc3Zn4Ge4", "space_group": "C2/m", "property": "plasma frequency and Fermi velocity", "method": {"name": "r²SCAN", "program": "The DFT code and BoltzTraP2 26.3.1", "known_error": "In our tests on 28 metals, its plasma frequencies missed the measured ones by 13% in the median and were mostly too high, most of all in the magnets Fe and FeSn, at 1.7 and 2.6 times the measured."}, "notes": ["BoltzTraP2 interpolated the bands from 4625 irreducible k-points. The sums over the Fermi surface are at 300 K, without spin–orbit coupling. The plasma frequency is Drude's, unscreened. All electrons are taken to have one mean free path λ, which isn't calculated. Correlations that make electrons heavier are left out."], "values": {"plasma_frequency_eV": 3.3, "rms_fermi_velocity_1e5_m_per_s": 4.94, "resistivity_times_mean_free_path_1e-16_ohm_m2": 23.2, "lowest_plasma_frequency_eV": 2.79, "highest_plasma_frequency_eV": 3.93, "resistivity_times_mean_free_path_along_best_axis_1e-16_ohm_m2": 16.7, "resistivity_times_mean_free_path_along_worst_axis_1e-16_ohm_m2": 30.2}, "structure": {"cell": {"a": 14.912, "b": 4.002, "c": 6.823, "beta": 110.06}, "sites": [["Sc", "2a", 0, 0, 0], ["Sc", "4i", 0.1236, 0, 0.601], ["Zn", "4i", 0.3341, 0, 0.6586], ["Zn", "4i", 0.3455, 0, 0.0464], ["Ge", "4i", 0.2182, 0, 0.209], ["Ge", "4i", 0.4976, 0, 0.6849]], "relaxed_in": "r²SCAN", "starting_structure": "a calculated one from the Alexandria database"}, "ground_state": {"method": "r²SCAN", "program": "dft", "energy_above_hull_meV_per_atom": 93, "magnetic_order": "none"}, "notes_on_the_results": {"notes": ["The plasma frequency is 3.93 eV normal to the ab plane, 3.08 along a and 2.79 along b, with a root mean square of 3.30. On their own k-mesh, these sums have 0.30 states per eV and atom at the Fermi level.", "The resistivity times λ is 16.7 × 10⁻¹⁶ Ω m² at 2° from the normal to the ab plane, 27.3 at 2° from a and 30.2 along b, with a harmonic mean of 23.2.", "The remaining notes are on the crystal's structure and ground state.", "The crystal's relaxation began in space group P-1 with 11 atoms in the primitive cell, and ended within 0.03 Å of the higher symmetry of space group C2/m."]}, "run_times": {"this_property": ["r²SCAN single point with band energies, 8 runs (11 atoms, 250 k-points): from 15 s (bands at 320 k-points) to 58 s (bands at 2,313 k-points) on 16 vCPUs (AMD EPYC), summing to 4.0 min.", "BoltzTraP2, band interpolation and Boltzmann transport, 3 runs (11 atoms, 4 bands): from 3 s (218 irreducible k-points) to 10 s (1,586 irreducible k-points) on 4 vCPUs (Intel Xeon), summing to 17 s.", "BoltzTraP2, band interpolation and Boltzmann transport (11 atoms, 4 bands, 4,625 irreducible k-points): 36 s on 32 vCPUs (AMD EPYC).", "Together these used 84 vCPU-minutes."]}}